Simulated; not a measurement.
{"formula": "Mg2ZnP2", "space_group": "P3m1", "property": "Bader charges", "method": {"name": "r²SCAN, with Bader's analysis of the density", "program": "our DFT code", "known_error": "In our tests on over 100 crystals, our DFT code's and VASP's mean charges of an element differed by 0.01 e in the median, and by about 0.3 e at most, in perchlorates, where our DFT code's match a calculation with all the electrons."}, "notes": ["Sites are numbered by element in the order of the structure's list, and are given only where an element's atoms differ by 0.05 e or more.", "A Bader charge is not an oxidation state: in a salt it's usually smaller, and in an alloy it also counts how the atoms share the space.", "Our own script averages the atoms' charges, and gives any maximum of the density on a bond between two like atoms of a non-metal or metalloid to those atoms.", "The remaining notes are on the crystal's structure and ground state.", "The gap in r²SCAN is typically 20 to 30% too narrow, by our tests."], "values": {"mean_charges_e": {"Mg": 1.66, "Zn": 0.54, "P": -1.93}, "charges_of_unlike_sites_e": {"P1": -1.64, "P2": -2.21}, "mean_basin_volumes_Å3": {"Mg": 6.1, "Zn": 15.0, "P": 32.2}}, "structure": {"cell": {"a": 4.015, "c": 6.551}, "sites": [["Mg", "1a", 0, 0, 0], ["Mg", "1b", "1/3", "2/3", 0.3596], ["Zn", "1c", "2/3", "1/3", 0.7272], ["P", "1a", 0, 0, 0.6099], ["P", "1c", "2/3", "1/3", 0.1335]], "relaxed_in": "r²SCAN", "starting_structure": "a calculated one from the Materials Project"}, "ground_state": {"method": "r²SCAN", "program": "our DFT code", "energy_above_hull_meV_per_atom": 15, "magnetic_order": "none"}, "run_times": {"this_property": ["Our DFT code, r²SCAN single point with Bader charges (5 atoms, 450 k-points): 8 s on 4 vCPUs (AMD EPYC)."]}}